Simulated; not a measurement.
{"formula": "Cs2CaMnBr6", "space_group": "P-3m1", "property": "magnetic ordering temperature, exchange couplings and magnons", "method": {"name": "r²SCAN+U+rVV10 (U = 1.7 eV on Mn) fit to collinear orders' energies, with a classical Monte Carlo", "program": "The DFT code and UppASD 6.0.2", "known_error": "On oxides and fluorides with a U it was mostly too low, and came within a quarter of the measured ordering temperature for 7 of 9 in our first test but only 1 of 11 in a second, where it gave 0.1 to 2 times the measured one, and it was far too high for a ferromagnetic iodide."}, "notes": ["These values belong to the calculated collinear order, which may well not be the real one, and another order would have others.", "The couplings are from the energies of collinear orders, with the relaxed crystal held. 10 runs were made, in cells of up to 40 atoms. The k-meshes have 9 to 18 points.", "The model leaves out anisotropy, which can hold a collinear order against a small gain.", "The Curie–Weiss temperature is much rougher than an ordering temperature, and can have the wrong sign where couplings compete.", "A coupling's neighbours are the number of such pairs that an atom of its first site has, on average.", "With the same couplings, quantum spins S would have mean-field and Curie–Weiss temperatures (S + 1)/S times as large as these classical ones.", "With a U the couplings and magnons may still be too strong. Classical spins order too low, which can hide that in the temperature.", "The remaining notes are on the crystal's structure and ground state.", "In our tests on five chlorides and bromides, the gap in r²SCAN with a U was up to 1.5 eV too narrow.", "r²SCAN+U+rVV10 can choose the wrong magnetic order, or give one to a crystal that really has none."], "caution": "Some of these results are doubtful; see the notes after them.", "structure": {"cell": {"a": 7.641, "c": 6.744}, "sites": [["Cs", "2d", "1/3", "2/3", 0.262], ["Ca", "1a", 0, 0, 0], ["Mn", "1b", 0, 0, 0.5], ["Br", "6i", 0.1665, 0.8335, 0.7337]], "relaxed_in": "r²SCAN+U+rVV10 (U = 1.7 eV on Mn)", "starting_structure": "a calculated one from the Alexandria database"}, "values": {"neel_temperature_K": null, "mean_field_temperature_K": null, "curie_weiss_temperature_K": -6.4, "model_keeps_the_order": false, "magnon_bandwidth_meV": null, "mean_spins_with_what_they_induce_μB": {"Mn": 5.0}, "chief_couplings": [{"pair": "Mn–Mn", "distance_Å": 6.74, "neighbours": 2, "spins": "opposed", "J_meV": -0.18}, {"pair": "Mn–Mn", "distance_Å": 7.64, "neighbours": 6, "spins": "67% opposed", "J_meV": -0.21}]}, "ground_state": {"method": "r²SCAN+U+rVV10", "program": "dft", "energy_above_hull_meV_per_atom": 16, "magnetic_order": "antiferromagnetic"}, "notes_on_the_results": {"notes": ["They are fitted to E = −Σ J e·e over pairs of unit vectors, so a positive J favours parallel spins. There are 2 couplings, out to 7.6 Å, which take in those of longer bonds. The fit misses the energies by 0.00 meV per spin, where those energies span 1.2 meV per spin.", "All of one atom's couplings add up to: Mn +0.79 meV. In such a sum each counts as positive where it favours this order. In the model, parallel spins lie 1.2 meV per spin above this order, with the structure held.", "Cooled in UppASD, the model ends in a spiral or canted state, 0.11 meV per spin below this order. That gain is 21.3% of the cooled state's energy. In that state the Mn–Mn pairs at 7.64 Å that are parallel in this order have a mean cosine of −0.50, and the Mn–Mn pairs at 7.64 Å that are opposed in this order have a mean cosine of −0.50.", "In a classical Monte Carlo (UppASD) the cooled state orders at 2.2 K, against 3.9 K in mean field. Since that state isn't the collinear order that was calculated, neither of its temperatures is given as a value."]}, "run_times": {"this_property": ["r²SCAN+U+rVV10 single point, 8 runs (spin-polarised): from 12 s (20 atoms, 18 k-points) to 32 s (40 atoms, 12 k-points) on 16 vCPUs (Intel Xeon), summing to 2.5 min.", "r²SCAN+U+rVV10 single point, 2 runs (20 atoms, 18 k-points, spin-polarised): 24 to 25 s each on 4 vCPUs (Intel Xeon).", "UppASD, classical Heisenberg Monte Carlo temperature scan with the model's ground state (2 spins and 8 couplings per cell, supercells of some thousands of spins): 28 s on 16 vCPUs (AMD EPYC).", "Together these used 50 vCPU-minutes."]}}